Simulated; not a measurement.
{"formula": "HfV2Ga4", "space_group": "I4/mmm", "property": "surface energy and work function", "of": {"face": "(1 0 0)", "termination": "2 Ga, with HfV2 at 1.27 Å beneath it as cut"}, "method": {"name": "r²SCAN on a slab", "program": "dft", "known_error": "In our r²SCAN tests on four faces of Fe and Ni, work functions were 0.25 to 1.0 eV too low, and Fe's mean surface energy matched measurement; other magnets' are untested."}, "notes": ["The slab was started in the crystal's magnetic order, and no other was tried at the face.", "The surface stress is rough: in our test on one face of a metal, it went from 0.8 to 1.9 N/m with the mesh and the thickness.", "The moments are sizes, for each element's outermost atoms, however deep those lie. Each is within a sphere whose radius is about 0.4 of its atom's shortest bond, so a change in that bond at the face changes the value by that alone.", "The cut breaks 23.9 V–Ga (2.66 Å), 12.0 Ga–Ga (2.78 Å), 12.0 Hf–Ga (2.75 Å) and 12.0 Hf–V (3.46 Å) bonds per nm², for the two new faces together.", "The slab is bare and stoichiometric. A learned potential (PET-OMat) chose its cut and starting positions, from which r²SCAN relaxed it. A reconstruction may have been missed, and no other thickness was tried.", "The values leave out spin–orbit coupling."], "caution": "The crystal's structure or ground state is in some doubt; see the notes after the results.", "structure": {"cell": {"a": 6.421, "c": 5.206}, "sites": [["Hf", "2a", 0, 0, 0], ["V", "4d", 0, 0.5, 0.25], ["Ga", "8h", 0.3031, 0.3031, 0]], "relaxed_in": "r²SCAN", "starting_structure": "a calculated one from the Materials Project", "slab": {"atoms": 28, "thickness_A": 12.8, "surface_cell": {"a": 5.21, "b": 6.42, "gamma": 90.0}}}, "values": {"surface_energy_J_per_m2": 1.93, "work_function_eV": 4.52, "tensile_surface_stress_averaged_over_directions_N_per_m": 3.0, "outer_atoms_move_out_from_slab_middle_A": {"Ga": -0.01}, "moment_within_spheres_of_topmost_atoms_μB": {"V": 1.64}, "their_moment_within_spheres_in_the_crystal_μB": {"V": 1.38}}, "ground_state": {"method": "r²SCAN", "program": "dft", "energy_above_hull_meV_per_atom": 0, "magnetic_order": "antiferromagnetic"}, "notes_on_the_results": {"notes": ["The remaining notes are on the crystal's structure and ground state.", "Only some starts reach its moments, and DFT often gives such a metal moments that the real one lacks, so this one's may not be real."]}, "run_times": {"this_property": ["The learned potential PET-OMat, first guess at the structure, which DFT may not use (14 atoms): 14 s on 4 vCPUs (AMD EPYC).", "The learned potential PET-OMat, screening and relaxations of candidate slabs, 3 runs (at most 96 atoms): from 52 s (1 face) to 3.0 min (9 faces) on 16 vCPUs (AMD EPYC), summing to 5.2 min.", "r²SCAN relaxation in a fixed cell, 3 runs (spin-polarised, cell with vacuum): from 67 s (28 atoms, 42 k-points, 6 steps) to 1.9 min (42 atoms, 28 k-points, 5 steps) on 16 vCPUs (AMD EPYC), summing to 5.0 min.", "r²SCAN single point, 6 runs (spin-polarised): from 49 s (14 atoms, 1,089 k-points) to 2.0 min (42 atoms, 63 k-points, cell with vacuum) on 16 vCPUs (AMD EPYC), summing to 8.8 min.", "Together these used 5.1 vCPU-hours.", "These runs were for 3 cuts of its faces together."]}}